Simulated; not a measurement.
{"material": "P4₂/nmc ZrO₂(101) on Fm-3m Rh(111)", "what": "A dielectric film's permittivity, and the inverse capacitance of its ideal interface, calculated in r²SCAN+rVV10", "check_against_measurements": "The interface capacitance from this method failed its check against measurements, so it is only an ideal, abrupt interface's and shouldn't be taken for a real device's. On six measured capacitors it did worse than guessing, being about 60 m²/F too low for two of amorphous Al₂O₃, for which sapphire stood in, and from 7 too low to 9 too high for the others. The permittivities were far better than guessing, but also missed the bars that were set beforehand: the static one through a few crystals with soft modes, and the electronic one narrowly.", "cell": {"method": "Both lattices are from r²SCAN+rVV10 in VASP, and the electrode is strained to fit the film. This is the pair's smallest fit, whose faces needn't be those that would grow. The learned potential PET-MAD, with D3's dispersion, relaxed 32 placings and chose the endings and how the two lie. r²SCAN+rVV10 in our DFT code then relaxed the stack to 0.01 eV/Å, within any symmetry that it nearly had, and with the electrode's last 3 Å held where that potential left it. The DFT runs have no spin. It wasn't searched for unstable modes, and nothing tests whether the two would react.", "film": {"bulk_lattice_lengths_A": [3.596, 3.596, 5.201], "atoms": 96, "thickness_between_outer_atoms_A": 22.4, "plane_at_the_interface_before_relaxing": "4 O"}, "electrode": {"bulk_lattice_lengths_A": [3.795, 3.795, 3.795], "atoms": 35, "thickness_between_outer_atoms_A": 8.6, "plane_at_the_interface_before_relaxing": "7 Rh", "strain_in_the_plane": "+2.9% and +1.3%"}, "shortest_distance_across": "2.06 Å, from the electrode's Rh to the film's O"}, "definitions": "The permittivity is along the film's normal. For a film of thickness t, 1/C per area is t/(ε ε₀) plus this one interface's inverse capacitance, and a capacitor's other interface adds its own. t counts from where the film would begin if all its atoms had the density of its middle, and each Å by which that plane is moved into the film adds 11.29/ε m²/F. A negative value only means that the film acts thinner than t. The added oxide thickness is the same quantity in Å of SiO₂. The electrode's imperfect screening is included. A small part of that, the Fermi level's rise within its bands, was worked out from its levels outside the program. Here t counts from 1.34 Å above the electrode's highest atom. Our DFT code's own output counts t from the input's dielectric_boundary, midway between the two sides, and lacks that small part, so it prints another value.", "with_relaxed_ions": {"method": "r²SCAN+rVV10, on 4×4 k-points with 0.15 eV of Gaussian smearing. A charged sheet over the film draws in 3×10¹² electrons per cm², and the values come from a straight line through the potential's change in the film. The ions relax in its field, at 0 K, with the film free along its normal and in shear but clamped in its plane. Constant forces cancel those that the first relaxation left.", "program": "Our DFT code (PAW, 500 eV)", "known_error": "The permittivity was a median of 4% from measurements at room temperature, on 39 crystals, but four of the five measured above 30 came out 18 to 110% too high. The inverse capacitance failed its check, and in trials on about 40 stacks a thicker film, a tighter relaxation or an electrode's finer k-mesh moved it by up to 0.8 m²/F, but for one that then fell into another structure.", "warnings": ["Some of these results are doubtful; see the notes after them."], "errors_from_the_lines_bend_and_any_leak_alone": {"permittivity": 1.0, "inverse_capacitance_m2_per_F": 0.07}, "static_permittivity": 47.3, "inverse_interface_capacitance_m2_per_F": 0.4, "added_oxide_thickness_A": 0.1, "notes_on_the_results": {"warnings": ["The gate stack's results may be inaccurate because the permittivity varies by 2.3% near the middle of the film. Use a thicker film of one material.", "So high a permittivity rests on a soft mode, and is very sensitive to the lattice and the temperature."]}}, "with_frozen_ions": {"method": "r²SCAN+rVV10, on 4×4 k-points with 0.15 eV of Gaussian smearing. A charged sheet over the film draws in 3×10¹² electrons per cm², and the values come from a straight line through the potential's change in the film. The ions are frozen.", "program": "Our DFT code (PAW, 500 eV)", "known_error": "The permittivity was 5% too high on average, against 36 measured crystals. This inverse capacitance wasn't compared with measurements. A k-mesh twice as fine moved it by up to 0.3 m²/F on ten electrodes. VASP repeated it within 0.5 on five of the six stacks that had a value in both codes.", "errors_from_the_lines_bend_and_any_leak_alone": {"permittivity": 0.004, "inverse_capacitance_m2_per_F": 0.02}, "electronic_permittivity": 5.12, "inverse_interface_capacitance_m2_per_F": -0.4, "added_oxide_thickness_A": -0.1}, "bulk_crystal": {"method": "The dielectric response of the film's bulk crystal in r²SCAN+rVV10, along the film's normal, at 0 K and in a fixed cell", "program": "our DFT code", "known_error": "Against measurements, the electronic value was 5% too high on average (41 crystals). The static one was a median of 5% off (43), but up to 60% too high where a mode is soft, and over three times too high in rutile.", "warnings": ["Some of these results are doubtful; see the notes after them."], "pressure_at_this_lattice_GPa": -0.3, "static_permittivity": 49.9, "electronic_permittivity": 5.11, "notes_on_the_results": {"warnings": ["The static dielectric tensor may be off by 0.1% because a polar mode is soft. Rerun with .accuracy('high') and without any SCF tolerance, then compare the two tensors."]}}, "structure": {"about": "As relaxed above. The first 96 atoms are the film's.", "cell_in_the_plane_A": [[-7.192, 0.0], [-3.596, -6.323]], "symbols": "O O Zr Zr O O O O Zr Zr O O O O Zr Zr O O O O Zr Zr O O O O Zr Zr O O O O Zr Zr O O O O Zr Zr O O O O Zr Zr O O O O Zr Zr O O O O Zr Zr O O O O Zr Zr O O O O Zr Zr O O O O Zr Zr O O O O Zr Zr O O O O Zr Zr O O O O Zr Zr O O Rh Rh Rh Rh Rh Rh Rh Rh Rh Rh Rh Rh Rh Rh Rh Rh Rh Rh Rh Rh Rh Rh Rh Rh Rh Rh Rh Rh Rh Rh Rh Rh Rh Rh Rh", "positions_A": "-5.42 -2.61 38.93; -7.19 -6.11 38.73; -7.18 -3.80 38.00; -5.40 -0.74 38.11; -5.39 -4.69 37.43; -7.20 -1.92 37.18; -5.40 -0.52 36.03; -7.19 -4.06 35.78; -7.19 -1.75 35.12; -5.39 -4.95 35.18; -5.39 -2.63 34.55; -7.20 -6.18 34.28; -5.40 -4.76 33.09; -7.19 -2.01 32.79; -7.19 -6.02 32.20; -5.39 -2.88 32.21; -5.39 -0.56 31.61; -7.19 -4.15 31.32; -5.39 -2.70 30.14; -7.19 -6.29 29.84; -7.19 -3.98 29.25; -5.39 -0.82 29.26; -5.39 -4.83 28.66; -7.19 -2.10 28.37; -5.39 -0.65 27.19; -7.20 -4.24 26.89; -7.19 -1.94 26.30; -5.39 -5.10 26.30; -5.39 -2.80 25.73; -7.20 -0.06 25.42; -5.39 -4.93 24.23; -7.18 -2.20 23.94; -7.20 -6.21 23.35; -5.39 -3.05 23.33; -5.40 -0.72 22.71; -7.21 -4.33 22.47; -5.39 -2.90 21.30; -7.25 -0.14 20.99; -7.21 -4.17 20.40; -5.39 -0.97 20.37; -5.41 -4.97 19.68; -7.09 -2.27 19.52; -5.36 -0.76 18.22; -7.33 -4.41 18.03; -7.21 -2.12 17.49; -5.41 -5.27 17.53; -5.40 -3.05 16.96; -0.17 -0.26 16.57; -1.82 -2.61 38.93; -3.60 -6.11 38.73; -3.58 -3.80 38.00; -1.80 -0.74 38.12; -8.98 -4.69 37.43; -3.61 -1.92 37.18; -1.80 -0.52 36.03; -3.59 -4.06 35.78; -3.60 -1.75 35.12; -8.99 -4.95 35.18; -1.80 -2.63 34.55; -3.60 -6.18 34.28; -8.99 -4.76 33.09; -3.60 -2.01 32.79; -3.60 -6.02 32.20; -1.80 -2.88 32.21; -1.80 -0.56 31.61; -3.60 -4.15 31.32; -1.80 -2.70 30.14; -3.60 -6.29 29.84; -3.60 -3.98 29.25; -1.80 -0.82 29.26; -8.99 -4.84 28.67; -3.60 -2.10 28.37; -1.80 -0.65 27.19; -3.59 -4.24 26.89; -3.60 -1.94 26.30; -8.99 -5.10 26.31; -1.80 -2.78 25.69; -3.59 -0.06 25.42; -8.99 -4.94 24.24; -3.61 -2.20 23.94; -3.59 -6.21 23.35; -1.80 -3.05 23.36; -1.80 -0.77 22.80; -3.58 -4.33 22.47; -1.80 -2.88 21.25; -3.55 -0.15 20.99; -3.59 -4.18 20.39; -1.80 -1.02 20.44; -8.99 -5.10 20.01; -3.68 -2.28 19.51; -1.79 -0.90 18.40; -3.49 -4.45 18.04; -3.61 -2.08 17.48; -9.01 -5.27 17.14; -1.84 -2.92 16.71; -3.36 -0.18 16.58; -6.44 -2.09 6.00; -7.46 -0.88 8.10; -5.92 -0.57 10.26; -6.44 -2.06 12.42; -7.41 -0.82 14.59; -5.93 -4.80 6.00; -6.95 -3.59 8.10; -5.40 -3.28 10.23; -5.92 -4.81 12.42; -6.92 -3.58 14.51; -3.87 -2.99 6.00; -4.90 -1.78 8.10; -3.35 -1.49 10.25; -3.83 -2.98 12.43; -4.89 -1.78 14.52; -3.36 -5.70 6.00; -4.38 -4.49 8.10; -2.82 -4.18 10.26; -3.36 -5.68 12.39; -4.36 -4.48 14.51; -8.49 -3.90 6.00; -2.33 -2.69 8.10; -7.96 -2.38 10.25; -8.46 -3.86 12.40; -2.29 -2.71 14.63; -4.39 -0.28 6.00; -9.00 -5.40 8.10; -7.45 -5.10 10.26; -4.37 -0.30 12.40; -8.99 -5.36 14.50; -1.82 -1.19 6.00; -6.44 -6.30 8.10; -4.90 -5.99 10.25; -1.80 -1.17 12.47; -6.47 -6.27 14.60"}, "run_times": ["structure search with the learned potential PET-MAD and D3 (131 atoms): 309 s on 16 vCPUs (AMD EPYC).", "r²SCAN+rVV10 relaxation of the stack in our DFT code (131 atoms): 676 s on 16 vCPUs (AMD EPYC).", "r²SCAN+rVV10 gating of the stack with frozen ions in our DFT code (131 atoms): 732 s on 16 vCPUs (AMD EPYC).", "r²SCAN+rVV10 gating of the stack with relaxed ions in our DFT code (131 atoms): 6,460 s on 32 vCPUs (AMD EPYC).", "r²SCAN+rVV10 dielectric response of the bulk crystal in our DFT code (6 atoms): 16 s on 16 vCPUs (AMD EPYC)."]}